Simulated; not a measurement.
{"defect": "a dangling bond on Ge, backed by two Ge and one O", "passivant": "Sb in place of the Ge", "place": "0.8 Å into the Ge from interface 1, the upper (001) face of Ge under Al₂O₃", "stack": "Al₂O₃ on Ge(001)", "series": ["one dangling bond's passivants (at H102, a dangling bond on Ge, backed by two Ge and one O) in a stack of Al₂O₃ on Ge(001), by the passivant"], "model": "The clean cell has 242 atoms and is 11.4 × 11.4 Å in the plane. It repeats 17 Å of Ge and 13 Å of amorphous Al₂O₃, with no vacuum. The cell is a periodic stack of 17 Å of Ge(001), at its own r²SCAN lattice in the plane, and 13 Å of amorphous Al₂O₃, of about 3.1 g/cm³. The channel's two faces have 25 Ge–O and 4 Ge–H bonds, and 2 Ge–Ge between their own atoms. The film has just enough oxygen to close every shell. The learned potentials NEP89 and PET-MAD melted the film and cooled it over about 140 ps, with restraints that kept the faces' chosen bonds, the layers and a small dipole, and kept it from crystallising. It was chosen from several such quenches for a clean gap and a weak field in the channel, in r²SCAN. r²SCAN made and undid 12 defects in it, to let it settle, and relaxed its atoms and its period. A real interface has many local structures, and this is only one model. ", "method": "Plane-wave PAW DFT in our DFT code, with waves that fade out about a cutoff of 510 eV and end at 561, the one k-point (¼, ¼, ¼) and 0.01 eV of Gaussian smearing. The meta-GGA r²SCAN and the screened hybrid HSE06 each relaxed all the atoms, at a fixed lattice. The learned potential PET-MAD, which knows no charge, relaxed 11 starts of the bare defect and 15 with the passivant, and proposed their forms. Rough neutral single points, and then the relaxed states' orbitals, suggested which charges could be stable with the Fermi level between about -1.6 and 2.5 eV on HSE06's scale below. No charge past ±4 was tried, nor past ±2 in a cell that differs from the clean one only by an O atom or an added H. r²SCAN relaxed the likeliest forms, and any that were built by rule, with the charge +1, 0 or −1 when bare and 0, −1 or −2 with the passivant. HSE06 relaxed the lowest of them, and further starts. Each charge's lowest state was then solved again with a free spin and a search for lower electronic states. A charge counts only if it stays at the defect, and its periodic images are removed by this study's own solution of Komsa and Pasquarello's model for layered dielectrics. The single points are only of the charges that HSE06 holds. So small a cell can't show a shallow level. A layer's band edges are calculated apart, in the same functional on a k-mesh, and lined up by the potential at its inner atoms. They are the bulk material's, and lack a thin layer's confinement, though a monolayer's are those of the lone sheet. A crystal's have r²SCAN's shift from spin–orbit coupling, which nothing else has, and a glass's lie in the tails of its bands. No energy has vibrations or temperature.", "known_errors": "Against 10 measured activation energies of H₂'s reaction with dangling bonds and of the H's loss, with zero-point terms, HSE06 was 0.35 eV off on average (16% of their size). That missed our marks, but beat predicting no change between like cases. The others' mean misses were: HISS 0.36 eV (17%), r²SCAN 0.39 eV (18%). At the Si and Ge of a channel, its barriers counted from H₂ in the gas were on average 0.33 eV too low (21%), and its energies to free an H atom 0.48 eV too high (18%). Some of the measured barriers count from H₂ dissolved in the oxide, which could move that first error by 0.1 eV (6%) either way. Those are all in Si, SiGe, SiC or SiO₂, and no other material's, passivant's or step's energy was checked. r²SCAN's anharmonic X–H stretches were on average 2.6% from 12 measured ones, some of them on free surfaces. That failed our check, as it did no better between like cases than predicting no change. Against 10 measured levels of dangling bonds at Si and SiC under SiO₂, HSE06 was 0.58 eV off on average (28% of the gap). That failed our check, as it did no better between like cases than predicting no change. On Si its +1/0 levels were on average 0.31 eV too low (28%), and its 0/−1 levels 0.13 eV too high (12%). On SiC those of a C adatom over a second-layer C, which may not be the measured centre, were 2.01 eV too high (62%). Against 46 measured levels of main-group defects in bulk crystals, placed in the middle of such stacks' channels, HSE06 gave a value for 43, and was 0.13 eV off on average (7% of the gap). That missed our marks, but beat predicting no change between like cases. Against 24 measured levels of transition metals placed likewise, HSE06 was 0.18 eV off on average (13% of the gap). That passed our check. Against 9 measured levels in insulators, which are less surely assigned, HSE06 gave a value for 7, and was 0.54 eV off on average (8% of the insulator's calculated gap), mostly too low. That missed our marks, but beat predicting no change between like cases. Against 36 measured valence offsets at insulators, HSE06 was 0.73 eV off on average (36% of their size), mostly too low. That missed our marks, but beat predicting no change between like cases. HSE06's isotropic hyperfine couplings were a median of 22% from 9 measured ones. That missed our marks, but beat predicting no change between like cases. This stack's HSE06 barrier for holes from Ge into amorphous Al₂O₃, as a mean over its interfaces, is 0.90 eV (28%) under one laboratory's measurement. A 4×4 k-mesh moved r²SCAN's formation energies of seven defects by up to 0.03 eV (about 1%) in a stack on Si that is 12 Å wide, and a Si vacancy's by 0.18 eV (about 5%) in one of 11 Å. The search for forms had one round unless the method says two, and it can miss a lower one, above all in a glass. After one round, a harder search put some charge over 0.1 eV lower in r²SCAN in 18 of 70 random defects, by 0.55 eV on average (19% of those formation energies) and up to 1.3. After two, a third round did so in 8 of 50 others, by 0.47 eV on average (23% of those formation energies) and up to 1.0. A state with fewer than two unpaired electrons had our DFT code's light search for lower electronic states, and its standard one lowered none of 180 such states. In 139 defects, VASP's r²SCAN levels on the same structures differed by 0.02 eV on average (0.8% of the first layer's HSE06 gap). In 73 cases drawn at random, a wider search from another seed found a passivated form over 0.1 eV lower in r²SCAN for 21, by up to 3.44 eV (74% of its binding energy). In 69 cases, VASP's r²SCAN binding energy on the same structures differed by 0.03 eV on average (0.5%).", "notes": ["At a level outside the gap of Ge, one of the two charges would in time give its carrier to those bands. It stays at the defect here, since this thin cell's gap is wider or its own atoms hold it."], "conventions": "Edges, levels and orbitals count from each functional's own valence edge of Ge, where that layer comes nearest to the bare defect. A built-in field makes that edge vary with depth, which moves any energy that changes the charge. A binding energy is what it takes to remove the passivant, and a reaction energy is negative where passivation gives energy off. A solid element has its r²SCAN structure, a dense k-mesh, and no spin unless it's Cr, Mn, Fe, Co or Ni. An energy at an edge or at mid-gap has the Fermi level there in Ge, and each defect in its lowest held charge. Atoms keep their numbers in the clean stack, added ones follow those, and z runs across the layers. Each near atom is at its periodic image nearest the defect, so a bond may cross the cell's edge. An IAO charge is an atom's charge in our DFT code's intrinsic atomic orbitals.", "band_edges_eV": {"HSE06": {"Ge": {"valence": 0.0, "conduction": 0.67}, "amorphous Al₂O₃": {"valence": -2.28, "conduction": 3.16}}, "HISS": {"Ge": {"valence": 0.0, "conduction": 0.93}, "amorphous Al₂O₃": {"valence": -2.7, "conduction": 3.81}}, "TASK": {"Ge": {"valence": 0.0, "conduction": 0.73}, "amorphous Al₂O₃": {"valence": -1.81, "conduction": 4.3}}, "r²SCAN": {"Ge": {"valence": 0.0, "conduction": 0.26}, "amorphous Al₂O₃": {"valence": -1.65, "conduction": 2.72}}, "G₀W₀ from HSE06, in the bulk crystal, on HSE06's scale, with no like correction to the defect's levels": {"known_error": "G₀W₀'s edges aren't shown to be better than the hybrids'.", "Ge": {"valence": -0.51, "conduction": 0.27}}}, "reaction_energy_at_mid-gap_eV": {"exchanging atoms with rhombohedral Sb and Ge": {"HSE06": -0.02, "HISS": -0.16, "r²SCAN": -0.03}}, "effect on the gap of Ge": {"bare, it has a deep level in the gap; with the passivant, it has a deep level in the gap": ["HSE06", "HISS"], "bare, it has the charge −1 across the gap, as a fixed charge or an ionised acceptor; with the passivant, it has a deep level in the gap": ["TASK"], "bare, it has the charge −1 across the gap, as a fixed charge or an ionised acceptor; with the passivant, it is neutral across the gap": ["r²SCAN"]}, "lowest_held_charges_as_the_Fermi_level_rises_through_that_gap": {"bare": {"HSE06": ["0", "−1"], "HISS": ["0", "−1"], "TASK": ["−1"], "r²SCAN": ["−1"]}, "passivated": {"HSE06": ["0", "−1"], "HISS": ["0", "−1"], "TASK": ["0", "−1", "−2"], "r²SCAN": ["0"]}}, "charge_transition_levels_eV": {"bare": {"+1/0": {"HSE06": -0.36, "HISS": -0.29, "TASK": -0.64}, "0/−1": {"HSE06": 0.1, "HISS": 0.31, "TASK": -0.12, "r²SCAN": -0.1}}, "passivated": {"0/−1": {"HSE06": 0.58, "HISS": 0.83, "TASK": 0.31, "r²SCAN": 0.33}, "−1/−2": {"HSE06": 0.7, "HISS": 0.98, "TASK": 0.63, "r²SCAN": 0.48}}}, "agreement_of_the_functionals": {"all_give_the_reaction_with_the_elements_one_sign": true}, "bare_at_mid-gap_in_HSE06": [{"charge": "−1", "net_spin_moment_mu_B": 0, "atoms": [{"atom": "Ge91", "bonds_angstrom": {"O99": 2.01, "Ge88": 2.457, "Ge81": 2.457}, "bond_angles_degrees": [98.0, 99.0, 107.8], "iao_charge": 0.19, "iao_charge_in_the_clean_stack": 0.47}], "largest_move_of_a_host_atom_angstrom": {"within 5 Å": 0.41, "beyond": 0.03}, "localised_orbitals": [{"eV": -0.27, "spin": "both", "filling": 1.0, "share_on_the_near_atoms": 0.66, "largest_shares": {"Ge91": 0.29, "Ge88": 0.09, "Ge81": 0.07}}], "included_correction_for_periodic_images_eV": 0.06}], "passivated_in_HSE06": [{"charge": "0", "net_spin_moment_mu_B": 0, "atoms": [{"atom": "Sb243", "bonds_angstrom": {"O99": 2.104, "Ge81": 2.595, "Ge88": 2.597}, "bond_angles_degrees": [95.1, 99.1, 109.4], "iao_charge": 0.61}], "new_bonds_angstrom": {"Ge81–Sb243": 2.59, "Ge88–Sb243": 2.6, "O99–Sb243": 2.1}, "largest_move_of_a_host_atom_angstrom": {"within 5 Å": 0.09, "beyond": 0.03}, "included_correction_for_periodic_images_eV": 0.0, "near_atoms_angstrom": {"Sb243": [0.0, 0.0, 0.0], "O99": [1.33, 1.43, 0.78], "Ge81": [1.65, -1.32, -1.51], "Ge88": [-1.33, 1.69, -1.45], "Al133": [0.87, 1.16, 2.55], "O198": [1.53, -0.53, 2.73], "O182": [-0.73, 0.6, 3.25], "Ge92": [2.59, 2.7, 0.07], "Ge73": [0.04, -2.78, -2.67], "O223": [-0.09, -2.57, 2.88], "Ge80": [-2.7, 0.15, -2.8], "Al237": [1.69, -2.48, 2.47], "Al161": [-0.29, -1.05, 3.92], "Ge90": [2.94, -2.83, -0.01], "Ge76": [3.02, 0.16, -2.86], "O97": [1.61, -3.72, 0.97], "Ge75": [0.13, 3.14, -2.75]}}, {"charge": "−1", "net_spin_moment_mu_B": 1, "atoms": [{"atom": "Sb243", "bonds_angstrom": {"Ge88": 2.609, "Ge81": 2.619}, "bond_angles_degrees": [101.5], "iao_charge": 0.27}], "new_bonds_angstrom": {"Ge81–Sb243": 2.62, "Ge88–Sb243": 2.61}, "largest_move_of_a_host_atom_angstrom": {"within 5 Å": 0.18, "beyond": 0.15}, "hirshfeld_spins": {"Sb243": 0.56}, "hyperfine_couplings_MHz": [{"atom": "Sb243", "isotope": "Sb-121", "isotropic": -187.7, "principal_values": [-626.2, -612.7, 675.7]}, {"atom": "O99", "isotope": "O-17", "isotropic": -67.4, "principal_values": [-78.6, -62.0, -61.7]}, {"atom": "Ge80", "isotope": "Ge-73", "isotropic": -33.9, "principal_values": [-35.2, -33.8, -32.7]}, {"atom": "Ge73", "isotope": "Ge-73", "isotropic": -28.5, "principal_values": [-29.5, -28.4, -27.6]}], "localised_orbitals": [{"eV": -0.22, "spin": "up", "filling": 1.0, "share_on_the_near_atoms": 0.55, "largest_shares": {"Sb243": 0.32}}, {"eV": 0.91, "spin": "down", "filling": 0.0, "share_on_the_near_atoms": 0.41, "largest_shares": {"Sb243": 0.22}}], "included_correction_for_periodic_images_eV": 0.07}, {"charge": "−2", "net_spin_moment_mu_B": 0, "atoms": [{"atom": "Sb243", "bonds_angstrom": {"Ge88": 2.59, "Ge81": 2.63, "Al133": 2.895}, "bond_angles_degrees": [96.3, 97.6, 98.2], "iao_charge": 0.03}], "new_bonds_angstrom": {"Ge81–Sb243": 2.63, "Ge88–Sb243": 2.59, "Al133–Sb243": 2.9}, "largest_move_of_a_host_atom_angstrom": {"within 5 Å": 0.48, "beyond": 0.27}, "localised_orbitals": [{"eV": 0.37, "spin": "both", "filling": 1.0, "share_on_the_near_atoms": 0.67, "largest_shares": {"Sb243": 0.36, "Al133": 0.06}}], "included_correction_for_periodic_images_eV": 0.23}], "higher_forms_with_the_passivant": {"charge 0": {"r²SCAN": [{"eV_higher": 0.4, "net_spin_moment_mu_B": 0, "new_bonds_angstrom": {"Ge81–Sb243": 2.63, "Ge88–Sb243": 2.68}, "broken_bonds_angstrom": {"Ge86–Ge94": 3.05}}]}}, "run_times": ["r²SCAN relaxation in our DFT code, 5 runs (241 to 242 atoms): 102 to 398 s each on 16 vCPUs (AMD EPYC, Intel Xeon).", "search of the defect's forms with the learned potential PET-MAD, 2 runs (241 atoms): 93 to 229 s each on 16 vCPUs (AMD EPYC, Intel Xeon).", "r²SCAN single point with a search for lower states in our DFT code, 3 runs (241 to 242 atoms): 150 to 340 s each on 16 vCPUs (AMD EPYC).", "r²SCAN rough single points on the proposed forms in our DFT code, 3 runs (241 atoms): 81 to 264 s each on 16 vCPUs (AMD EPYC, Intel Xeon).", "HSE06 relaxation in our DFT code (242 atoms): 231 s on 32 vCPUs (AMD EPYC).", "HSE06 single point with a search for lower states in our DFT code, 4 runs (241 to 242 atoms): 50 to 60 s each on one H100.", "HSE06 relaxation in our DFT code, 6 runs (241 atoms): 19 to 34 s each on one H100.", "HSE06 single point with a search for lower states in our DFT code, 3 runs (241 atoms): 44 to 47 s each on one H200.", "HISS single point with a search for lower states in our DFT code, 5 runs (241 atoms): 62 to 88 s each on one H100.", "HISS single point with a search for lower states in our DFT code, 2 runs (241 to 242 atoms): 70 to 83 s each on one H200.", "TASK single point with a search for lower states in our DFT code, 4 runs (241 to 242 atoms): 160 to 473 s each on 16 vCPUs (AMD EPYC).", "r²SCAN relaxation in our DFT code, 6 runs (241 atoms): 13 to 22 s each on one H100.", "r²SCAN single point with a search for lower states in our DFT code, 3 runs (241 atoms): 14 to 16 s each on one H100.", "TASK single point with a search for lower states in our DFT code, 3 runs (241 atoms): 15 to 17 s each on one H100."]}